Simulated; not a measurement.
{"formula": "Ag2As3", "space_group": "C2/m", "property": "band gap", "method": {"name": "HSE06, without phonons or spin–orbit coupling, but for the values that name the coupling", "program": "dft", "known_error": "In our tests on 80 compounds of Cu or Ag, HSE06 missed the measured gap by 0.35 eV on average, and was usually too narrow."}, "notes": ["HSE06's band edges were sought on its k-mesh, at points where the ground state's bands lie at or near their edges, and where its own levels pointed to a narrower gap. So a place that symmetry doesn't fix is usually taken from those bands, and is only rough.", "Coordinates of k are in the reciprocal axes of the conventional cell."], "values": {"band_gap_eV": 0.77, "gap_type": "indirect", "valence_top_at": "near k = (0.02, 0.25, 0.13)", "conduction_bottom_at": "near k = (0.34, 0.69, 0.19)", "least_direct_gap_eV": 1.12, "least_direct_gap_at": "near k = (0.2, 0, −0.33)", "band_gap_with_spin_orbit_eV": 0.76}, "structure": {"cell": {"a": 6.261, "b": 15.737, "c": 5.025, "beta": 111.74}, "sites": [["Ag", "4e", 0.25, 0.25, 0], ["Ag", "4h", 0, 0.0974, 0.5], ["As", "4i", 0.3016, 0, 0.9992], ["As", "8j", 0.187, 0.3772, 0.6903]], "relaxed_in": "r²SCAN", "starting_structure": "a calculated one from the Alexandria database"}, "ground_state": {"method": "r²SCAN", "program": "dft", "energy_above_hull_meV_per_atom": 56, "band_gap_eV": 0.44, "magnetic_order": "none"}, "notes_on_the_results": {"notes": ["The gap with spin–orbit coupling is HSE06's, less the 0.01 eV that the coupling takes from the gap in r²SCAN on this structure."]}, "run_times": {"this_property": ["HSE06 single point with band energies (10 atoms, 81 k-points, bands at 9 k-points): 48 s on 16 vCPUs (AMD EPYC).", "r²SCAN+SOC single point with band energies (10 atoms, 81 k-points, with a search for the band edges over many further k-points): 5.0 min on 16 vCPUs (AMD EPYC).", "Together these used 94 vCPU-minutes.", "Of these, the runs added for a study of the band edges with spin–orbit coupling (methods run: r²SCAN+SOC) used 81 vCPU-minutes.", "A calculation may also rest on runs that weren't added for it."]}}